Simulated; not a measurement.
{"formula": "Ba2Au3InGe4", "space_group": "P-4m2", "property": "electric field gradients and quadrupole couplings", "method": {"name": "r²SCAN", "program": "our DFT code", "known_error": "These runs use's own PAW data, which differ from the ground state's."}, "notes": ["The gradients are for atoms at rest. Vzz is the tensor's principal value of largest size. A coupling is the size of eQVzz/h, for the isotope's tabulated quadrupole moment Q (Stone, IAEA, INDC(NDS)-0833, 2021). A site's number counts its element's sites in the structure's order.", "Spin–orbit coupling is left out, which can move the gradients at and beside Au and In. In our tests it moved some heavy elements' by next to nothing, and Bi's in Bi₂Se₃ by over half."], "caution": "Some of these results are doubtful; see the notes after them.", "values": {"sites": {"Ba": {"Vzz_1e21_V_per_m2": 4.17, "asymmetry": 0.7, "isotope": "137Ba", "quadrupole_coupling_size_MHz": 23.8, "highest_NQR_line_MHz": 12.8}, "Au1": {"Vzz_1e21_V_per_m2": -10.7, "asymmetry": 0.0, "Vzz_axis": "along c", "isotope": "197Au", "quadrupole_coupling_size_MHz": 142, "highest_NQR_line_MHz": 70.8}, "Au2": {"Vzz_1e21_V_per_m2": -4.92, "asymmetry": 0.06, "Vzz_axis": "along c (towards a neighbouring Ge)", "isotope": "197Au", "quadrupole_coupling_size_MHz": 65.1, "highest_NQR_line_MHz": 32.6}, "In": {"Vzz_1e21_V_per_m2": -8.61, "asymmetry": 0.0, "isotope": "115In", "quadrupole_coupling_size_MHz": 161, "highest_NQR_line_MHz": 26.8}, "Ge1": {"Vzz_1e21_V_per_m2": -9.21, "asymmetry": 0.0, "isotope": "73Ge", "quadrupole_coupling_size_MHz": 43.7, "highest_NQR_line_MHz": 7.28}, "Ge2": {"Vzz_1e21_V_per_m2": -9.31, "asymmetry": 0.0, "isotope": "73Ge", "quadrupole_coupling_size_MHz": 44.1, "highest_NQR_line_MHz": 7.35}, "Ge3": {"Vzz_1e21_V_per_m2": -0.58, "asymmetry": 0.15, "isotope": "73Ge", "quadrupole_coupling_size_MHz": 2.76, "highest_NQR_line_MHz": 0.459}}}, "structure": {"cell": {"a": 4.618, "c": 10.96}, "sites": [["Ba", "2g", 0, 0.5, 0.2582], ["Au", "1a", 0, 0, 0], ["Au", "2g", 0, 0.5, 0.6187], ["In", "1b", 0.5, 0.5, 0], ["Ge", "1c", 0.5, 0.5, 0.5], ["Ge", "1d", 0, 0, 0.5], ["Ge", "2g", 0, 0.5, 0.8572]], "relaxed_in": "r²SCAN", "starting_structure": "a calculated one from the Alexandria database"}, "ground_state": {"method": "r²SCAN", "program": "our DFT code", "energy_above_hull_meV_per_atom": 17, "magnetic_order": "none"}, "repeats": [{"of": "a calculation of field gradients", "report": ["Electric field gradients at Au, by VASP in r²SCAN, for the crystal at rest. Vzz is the tensor's principal value of largest size, in 10²¹ V/m², and η its asymmetry. C_Q is the size of eQVzz/h, for ¹⁹⁷Au, which has spin 3/2 and Q = +547 mb. Every atom is held where it was in our DFT code's calculation of the field gradients.", "Au1: Vzz = −11.0 along c and η = 0, so ¹⁹⁷Au has C_Q = 145 MHz and its NQR line at 72.5 MHz.", "Au2: Vzz = −5.46 along c (towards a neighbouring Ge) and η = 0.05, so ¹⁹⁷Au has C_Q = 72.3 MHz and its NQR line at 36.1 MHz.", "Of these sites Au1 counts, since its gradient is the largest.", "Vzz at other sites: Ba +4.03, In −8.18, Ge1 −8.65, Ge2 −8.71, Ge3 −0.38.", "Spin–orbit coupling is left out, which can move the gradients at and beside Au and In.", "The number of sites follows from the structure, which the repeat holds, so it isn't checked.", "In our repeats of about 150 crystals, VASP's gradients of over 10²¹ V/m² at Os to Hg differed in size from those of our DFT code by a median 19%, and were the larger four times in five."]}], "notes_on_the_results": {"notes": ["By Löwdin's projections in our DFT code, Au1's d orbitals hold 9.64 electrons, and dxy + dx²−y² − (dxz + dyz)/2 − dz² is +0.01, with z along the axis of Vzz; Au2's d orbitals hold 9.53 electrons, and dxy + dx²−y² − (dxz + dyz)/2 − dz² is −0.01, with z along the axis of Vzz. These counts move charge from anions to cations, so they compare only between sites with like neighbours, and to about 0.03 electron. A positive imbalance makes Vzz more positive, but uneven p orbitals, which aren't counted, often outweigh it.", "The gradient at Au1 and Au2 is less sure than the known error says. Those of linear gold(I) were 11 to 38% too small, and those of square-planar gold(III) up to 1.9 mm/s off, most of all where the measured one is near zero.", "At Ba, In, Ge1, Ge2 and Ge3, a coarser mesh of k-points may change the gradient by up to a quarter, or by 0.04 × 10²¹ V/m² where it is small."]}, "run_times": {"this_property": ["Our DFT code, r²SCAN single point with electric field gradients (10 atoms, 1,620 k-points): 2.4 min on 4 vCPUs (Intel Xeon).", "Our DFT code, r²SCAN single point with electric field gradients on a coarser k-mesh as a check (10 atoms, 784 k-points): 80 s on 4 vCPUs (Intel Xeon).", "Our DFT code, r²SCAN single point (10 atoms, 384 k-points): 50 s on 4 vCPUs (AMD EPYC).", "Together these used 18 vCPU-minutes."]}}